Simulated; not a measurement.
{"film": "TiSi2", "face": "C49-TiSi₂(021)", "precursor": "TiBr4", "co_reactants": ["SiH2I2"], "about": "A calculated cycle of thermal atomic layer deposition (ALD), in growth on one face of the film itself, so it says nothing of nucleation on another material. Its values are calculated, and use a measurement only where they say so. The precursor and the process may never have been tried, and volatility wasn't calculated. * marks an adsorbed species, (g) a gas and (s) a solid. Formulas show which atoms are joined, and no multiple bonds.", "caveat": "In rev-vdW-DF2's tests of this slab with Cl, CO and an adatom, a finer k-mesh than the energies' moved an energy of adsorption by up to 0.010 eV (0.7%), a wider cell (where the site was the same) by 0.01 eV (0.8%), and more held layers by 0.04 eV (3.3%), where the percentages are of those energies' mean size. By rev-vdW-DF2's static energies this ending would take up more Si even at the film's Si-poor limit, so a lone fragment here binds to a face that would probably be partly covered. The solid TiSi2 of a cycle's reactions is the usual form, against which this one's static energy is -0.015 eV an atom in rev-vdW-DF2. The film is taken to be this form of the crystal, though it may grow in another, or be amorphous.", "series": ["Thermal ALD on C49-TiSi₂(021) with SiH2I2, in which the metal's precursor changes", "Thermal ALD on C49-TiSi₂(021) from TiBr4, in which the co-reactant changes", "Thermal ALD from TiBr4 and SiH2I2, in which the film or its face changes"], "conditions": "TiBr4 at 10 Pa for 2 s, then SiH2I2 at 100 Pa for 10 s, each followed by 5 s in vacuum.", "method": {"slab": "The slab was cut from the crystal at rev-vdW-DF2's lattice (a = 3.537, b = 13.585, c = 3.572 Å), and is 8.6 Å thick, with its lowest 56% of atoms held and Si outermost. In rev-vdW-DF2 it had the lowest surface energy, by only 0.1%, of 34 endings of 9 low-index faces that aren't polar, each in its smallest cell, at chemical potentials midway between those of the film's equilibria with its two neighbouring solids.", "dft": "Plane-wave PAW DFT in our DFT code. Each adsorbed fragment and each step was calculated alone on a slab about 11 to 14 Å wide. Learned potentials proposed poses and paths, and rev-vdW-DF2 gave the structures and the adsorbates' harmonic vibrations. r²SCAN+rVV10, optB88-vdW and RPBE are single points on those. optB88-vdW is close kin to rev-vdW-DF2, so their agreement shows little. RPBE has no dispersion, and can leave a molecule unbound on those structures, which acts as a false barrier to its landing, so its kinetics means little for bulky precursors.", "network": "The steps were listed by rule: the loss of each ligand, the scissions of small fragments, chosen transfers of H and of ligands, and the ways to volatile products. A step outside that list may be faster. A metal complex or silane that any of our cycles doses is taken only in the pose in which it lands, even where a step makes it on the face. Some have a form that is lower by 0.2 to about 2 eV, so such a step can be far too slow.", "rates": "Harmonic transition-state theory, on the adsorbates' own modes less a saddle's lowest, with those under 50 cm⁻¹ raised to that, and ideal gases with their full entropy. There's no tunnelling, and equivalent paths count once. Diffusion and a molecule's landing in its adsorbed state are assumed to have no barrier. An atom joins or leaves a solid, with no barrier, as a bare adatom. On a flat face a lone one usually lies well above the solid, so the last ligand may leave more easily at a real step or island. A metal atom can also do so with one of the face's O, as at a kink, and in a further run with one halogen. Either can give etching, which may or may not be real. Where DFT's layers of a compound film's own elements, or of Al or Zn, gather into islands, atoms also pass straight between those and the solids, which can speed etching as well as growth, though a step's values are a lone adatom's. Other atoms first have to leave theirs.", "simulation": "Our own mean-field rate equations, with 15 sites a nm² and nothing fitted to measurements, ran from the clean face for up to 100 cycles. Residues can go on building up for thousands, so even a growth that isn't marked as still changing may later fall, or stop. By-products never return, one with a metal, Si or B but no C or H leaves no faster than its vapour pressure in that functional allows (where it isn't also a reactant, and the calculated solids and 100 Pa of O2 can make it up; RPBE's is often many powers of ten above the others', and can give false etching), and the face keeps its structure. In a cycle, residues stay on top and block the face, and a solid that their chemical potentials favour is only noted. The precursor was also run by itself, on the steps that all its cycles on this face share, and once more with its metal's carbides, nitrides, oxides and phosphides free to grow and one atomic layer of the film within reach. Any carbon of its own can also become graphite, with no barrier, in a third such run, and in no other. In those three its own O, and its N except on a nitride, are crowded as its other fragments are. No other solid has a surface of its own, so the model can miss the growth of an oxide that ends a real window. The cycles ended sooner only where they repeated exactly, or were very slow to integrate. Any others are marked as still changing if their deposit varied by over 5% plus 0.005 atoms a nm² in the last 30, unless they swing. A swing's mean can depend on the time steps. The metal and each calculated compound of the film's two elements can grow, with no barrier to nucleation or to mixing, though a bare metal atom reaches a compound only through its pure solid, and one atomic layer of the earlier film can react in each cycle, or in the whole of a reactant's run by itself. Many windows rest on that depth. Si or B that nothing takes up stays adsorbed, so its dose limits itself by assumption. Bare foreign adatoms that are under 1e-20 a site name no solid, unless the face also holds islands of them, or bare carbon chains. A gas whose solids weren't calculated is assumed to have another halide's vapour pressure: TiI3 takes TiBr3's and TiI4 takes TiBr4's. In rev-vdW-DF2 at 300 °C, 37 pairs of one metal's like chlorides, bromides and iodides, of which at least one was under 100 Pa, differed by a mean 0.8 powers of ten (6% of the free energy of vaporisation), and Mo's and Rh's fluorides by up to 4.", "crowding": "A fragment's binding weakens as in DFT's layers of it, or of one with the same two or more atoms other than H, and steeply beyond the densest, which a small cell can make too sharp for a large ligand. Any other, and NH3, is raised by the layer's spreading pressure times its van der Waals footprint, and if it's volatile by at most its binding. Any attraction in DFT's layers is left out, unless single atoms gather into islands. A gas with a calculated vapour pressure counts as volatile above 1e-4 Pa, a sharp switch that can itself start or stop the growth. Only this cycle's own layers lend their curves, so another cycle on this face may crowd the same fragment differently. A molecule that may lie on top of the layer takes almost no room, so one that evaporates slowly can pile up past a layer. A metal complex's saddle is raised as its reactants are, and any other by the mean of its two sides. There are no hydrogen bonds between unlike species, so NH3 and H2O are hindered too much. In 5678 of our rev-vdW-DF2 calculations of a fragment or a saddle in a layer of another, made after this rule was chosen, the mean rise was 0.52 eV, and 0.80 eV by this rule, whose mean error was 0.50 eV (77% of the rises' mean size). 40% of those layers were of O, CO, Cl or F, and 75% on pure metals. A full layer can jam, since a step's products need their whole size in it, which can give a false lack of growth. Growth can be very sensitive to those sizes: making one residue 7% smaller cut one cycle's a hundredfold, and giving fragments that differ only in H their own sizes, in place of one, moved some onsets by over 200 K, in several functionals alike. The model also assumes that H crowds only H, that bare metal atoms crowd only each other, that a co-reactant's own O, N, halogen, Si, B, Al or Zn species crowd only each other (but for O beside a halide or oxide precursor), and that all the rest crowd each other. In DFT's layers those groups do crowd each other. The assumption stands in for a real layer's defects and for reactions on top of it, so the groups' amounts can add up to more than a real face holds. One further run has a single group."}, "checks_against_measurements": ["This model missed our pass mark against published processes (70% of each outcome right, and temperatures within 50 K, better than guessing their median and 75% in order). So did an earlier version, whose cases guided its changes. It ran at its own doses, on flat faces, and is fitted to no case, but wasn't built blind to any. Growth counted, self-limited or not, at any temperature that the paper tried, unless one foreign solid stayed favoured. The figures are rev-vdW-DF2's. Its new cases are too few for a pass. Of 6 processes that grew the metal, it grew it in 3, but all of those are just old cases with one more dose. In 6 that grew an oxide or a nitride, it grew no metal, but nothing else either. For 7 precursors, its temperatures of decomposition were a mean 219 K from the published ones (42% of the absolute temperature; +162 K with its sign), or 120 K (23%; +40 K) if their carbon can become graphite, against 85 K for guessing their median. Many of the published ones are only upper bounds, and one is disputed. On the old cases, which are no test of the changes, it grew the metal in 19 of the 24 that did (RPBE in 4, and rev-vdW-DF2 in 2 if every adsorbate crowds every other), and wrongly in 3 of the 11 that didn't. It was off by 78 K (16%; +58 K) in 18 lowest reported temperatures of growth, against 47 K for guessing, and by 267 K (50%; +255 K) in 8 of decomposition, or 126 K (24%; +37 K) with graphite, against 86 K. Temperatures outside 50 to 650 °C count as those ends, and without graphite 9 of the 15 precursors didn't decompose below 650 °C. Most of the processes that grew the metal burn the ligands of Ru, Rh or Ir, and none confirms the model's growth from a chloride, or of a silicide or an aluminide.", "The model also missed our pass mark on published processes for Co, Cu, Ni, Pt, W and four nitrides, with no silicide or aluminide among them. They were listed beforehand, but the model was then changed after runs on closely related cycles, and a few weren't calculated. In rev-vdW-DF2 it grew the metal in 13 of 15 that did (7 if every adsorbate crowds every other, and 4 in RPBE), though two of those were only a Cu precursor's own decomposition. The count stayed at 13 until more of nitrogen's steps were added, which made it 14, but that came after these results had been seen, so the gain is no test. It grew the metal in just 2 of 12 more that had been set aside as poorer tests. It grew a conducting nitride in 2 of 10 that did, and only from 450 °C. Of 28 that gave an oxide, another nitride or nothing, it wrongly grew the conductor in 11 (4 with that crowding), and nothing in 14. With O₂ or O₃ as the only co-reactant, all 12 processes of Co, Cu, Ni and W really gave oxides, but it gave the metal in 7. It was off by a mean 122 K (23% of the absolute temperature; +89 K with its sign) in 11 lowest reported temperatures of growth, most of all on the nitrides, against 79 K for guessing their median. In 11 temperatures of decomposition, many only bounds and none on Cu or Ni, it was off by 264 K (51%; +264 K), or 135 K (26%; +84 K) with graphite, against 66 K. Those figures count as 650 °C the 2 that didn't grow below that, and the 7 that didn't decompose (1 with graphite).", "Against the tabulated enthalpies of 26 whole reactions of 12 precursors (halides, carbonyls and RuO₄), for each molecule of precursor, the mean absolute error was 1.57 eV (47% of the mean size) in rev-vdW-DF2, 1.59 (47%) in r²SCAN+rVV10, 1.94 (57%) in optB88-vdW and 1.76 (52%) in RPBE. Every one was too far uphill in every method, so the methods' spread doesn't show this error. VASP repeated three of them in all but RPBE, and was a further 0.05 to 0.36 eV uphill (2% to 13% of the error). In rev-vdW-DF2, 93 differences between them of over 0.3 eV (5.1 on average) were 15% off, and 95% had the right sign. So rev-vdW-DF2 missed our pass mark (0.5 eV and 15%). For 3 that burn two precursors' ligands, the mean absolute error was 5.53 eV (8.9% of the mean size) in rev-vdW-DF2, 4.46 (7.1%) in r²SCAN+rVV10, 5.67 (9.1%) in optB88-vdW and 4.88 (7.8%) in RPBE. So rev-vdW-DF2 missed our pass mark (the same).", "Against 15 barriers of small molecules on Ru, Rh, Ir and NiAl, derived from measurements (three are those of functionals that match molecular beams, one of them RPBE), the mean absolute error was 0.41 eV (46% of the mean size) in rev-vdW-DF2, 0.50 (55%) in r²SCAN+rVV10, 0.35 (39%) in optB88-vdW and 0.16 (18%) in RPBE. On average rev-vdW-DF2 put the 7 from the gas 0.56 eV (77%) too low, the 5 splittings on the surface 0.29 eV (31%) too low and the 3 recombinations 0.28 eV (22%) too high. In rev-vdW-DF2, 29 differences between them of over 0.2 eV (0.87 on average) were 58% off, and 86% had the right sign. So rev-vdW-DF2 missed our pass mark (0.2 eV and 25%, with differences under 50% off and 85% right in sign). RPBE met it. Trends between faces are barely tested. No measured case had a halogen, a precursor or a large ligand, or was on Mo or a silicide.", "Against 9 binding energies of H, O and small molecules on Ru, Rh and Ir, derived from measurements, the mean absolute error was 0.33 eV (29% of the mean size) in rev-vdW-DF2, 0.49 (43%) in r²SCAN+rVV10, 0.33 (29%) in optB88-vdW and 0.29 (25%) in RPBE. In rev-vdW-DF2, all of them were too strong. RPBE's error is mostly that of NH₃ and two alkanes, which it binds too weakly or not at all. In rev-vdW-DF2, 7 differences between them of over 0.2 eV (0.61 on average) were 25% off, and 100% had the right sign. So rev-vdW-DF2 missed our pass mark (0.2 eV and 25%, with differences under 50% off and 85% right in sign). Trends between faces are barely tested. No measured case had a halogen, a precursor or a large ligand, or was on Mo or a compound."], "this_network": {"fragments": 48, "steps": {"with a saddle": 53, "with no saddle on their lowest proposed path": 6, "with an estimated top": 7, "dropped, since a fragment of theirs falls apart by itself": 2}, "layers": 7}, "how_steps_are_given": "Each functional's list is the reaction energy and the barrier (electronic, in eV), and log10 of the rate constant per second at 200, 300 and 400 °C. All are for the bare face, and count from reactants that lie apart, so crowding changes them. A rate is the constant times each reactant's coverage, and a landing's is for one site at its dose's pressure. The bonds and the prefactor are rev-vdW-DF2's, and the prefactor goes with the electronic barrier at 300 °C. The lists of fastest steps rank only scissions, chosen transfers and desorption, and not additions or most other reverse steps, which may be faster.", "cycle": {"simulation": "rev-vdW-DF2's at 400 °C", "outcome": "no growth of TiSi2", "route": "A closed route for one unit of film, which doesn't run at any useful rate. It's pieced together from the commonest steps in any of that simulation's cycles, with a preference for taking up a co-reactant and for ordinary by-products.", "net": {"reaction": "TiBr4(g) + 4 SiH2I2(g) → TiSi2(s) + 2 SiI2(g) + 4 HBr(g) + 4 HI(g)", "electronic energy, and free energy at 200, 300 and 400 °C with each gas at 1 bar, in eV": {"rev-vdW-DF2": [7.97, 4.55, 3.91, 3.28], "r²SCAN+rVV10": [9.12, 5.7, 5.06, 4.42], "optB88-vdW": [8.68, 5.26, 4.63, 3.99], "RPBE": [8.04, 4.62, 3.98, 3.35]}, "agreement": "The functionals agree on the sign at 300 °C, where they differ by up to 1.15 eV, or 26% of its mean size.", "by_other_methods": {"about": "Enthalpy at 298 K, partly from measurement. The gases and the solid's free atoms are in each method, in Gaussians, with rev-vdW-DF2's vibrations. The atoms condense by their elements' measured enthalpies of sublimation (CRC Handbook, 2000), and a compound forms from its elements in rev-vdW-DF2. It has no spin–orbit coupling, whose lowering of a heavy atom would put deposition further downhill. No rate or simulation uses it. Against the tabulated enthalpies of 12 reductions of gaseous halides and oxides by H₂, the mean absolute error was 0.46 eV (20% of the mean size) in ωB97M-V, 0.55 (23%) in ωB97M(2) and 0.35 (15%) in CCSD(T). So ωB97M-V missed our pass mark (0.5 eV and 15%). On the 26 reactions by which the slabs' methods were checked, the mean absolute error was 0.72 eV (21% of the mean size) in ωB97M-V, 0.85 (25%) in ωB97M(2) and 0.32 (9.4%) in CCSD(T). On the 3 that burn ligands, the mean absolute error was 1.68 eV (2.7% of the mean size) in ωB97M-V, 1.68 (2.7%) in ωB97M(2) and 0.32 (2.1%) in CCSD(T) (on the 1 that gave a value). No scored case had Rh or Ir.", "enthalpy_at_25_°C_eV": {"CCSD(T)": 7.56, "ωB97M-V": 7.0, "ωB97M(2)": 7.85}}}, "doses": [{"dose": "TiBr4", "sum": "TiBr4(g) + 2 Si* → TiSi2(s) + 4 Br*", "steps": [{"step": "TiBr4(g) → TiBr4*", "rev-vdW-DF2": [-0.54, 0.0, 3.6, 3.6, 3.5], "r²SCAN+rVV10": [-0.53, 0.0, 3.6, 3.6, 3.5], "optB88-vdW": [-0.66, 0.0, 3.6, 3.6, 3.5], "RPBE": [0.25, 0.25, -3.3, -2.5, -2.0]}, {"step": "TiBr4* → TiBr3* + Br*", "note": "Its top is the highest of several saddles.", "rev-vdW-DF2": [-1.57, 0.06, 11.7, 11.8, 11.9], "r²SCAN+rVV10": [-1.75, 0.05, 11.8, 11.9, 11.9], "optB88-vdW": [-1.42, 0.07, 11.6, 11.8, 11.8], "RPBE": [-0.56, 0.31, 9.1, 9.6, 10.0], "bonds_at_the_saddle": "Ti–Br 2.37 Å", "log10_prefactor": 12.3}, {"step": "TiBr3* → TiBr2* + Br*", "rev-vdW-DF2": [-0.2, 0.49, 7.9, 8.8, 9.4], "r²SCAN+rVV10": [-0.24, 0.59, 6.8, 7.9, 8.7], "optB88-vdW": [-0.06, 0.59, 6.9, 8.0, 8.7], "RPBE": [-0.42, 0.17, 11.4, 11.7, 11.9], "bonds_at_the_saddle": "Ti–Br 3.22 Å", "log10_prefactor": 13.1}, {"step": "TiBr2* → TiBr* + Br*", "rev-vdW-DF2": [-0.33, 0.28, 9.4, 9.9, 10.3], "r²SCAN+rVV10": [-0.36, 0.19, 10.4, 10.8, 11.0], "optB88-vdW": [-0.31, 0.25, 9.8, 10.2, 10.5], "RPBE": [-0.35, 0.02, 12.2, 12.2, 12.2], "bonds_at_the_saddle": "Ti–Br 3.42 Å", "log10_prefactor": 12.4}, {"step": "TiBr* → Ti* + Br*", "rev-vdW-DF2": [0.62, 1.03, 1.2, 3.1, 4.5], "r²SCAN+rVV10": [0.61, 1.15, -0.1, 2.0, 3.5], "optB88-vdW": [0.7, 1.04, 1.1, 3.1, 4.4], "RPBE": [0.83, 1.34, -2.1, 0.3, 2.1], "bonds_at_the_saddle": "Ti–Br 2.99 Å", "log10_prefactor": 12.2}, {"step": "Ti* → Ti(s)", "reaction_energy_eV": {"rev-vdW-DF2": 0.47, "r²SCAN+rVV10": 0.6, "optB88-vdW": 0.43, "RPBE": 0.49}}, {"step": "1/2 Ti(s) + Si* → 1/2 TiSi2(s)", "times": "2", "reaction_energy_eV": {"rev-vdW-DF2": -0.81, "r²SCAN+rVV10": -0.82, "optB88-vdW": -0.71, "RPBE": -0.78}}]}, {"dose": "SiH2I2", "sum": "4 SiH2I2(g) + 4 Br* → 2 SiI2(g) + 4 HBr(g) + 4 HI(g) + 2 Si*", "steps": [{"step": "SiH2I2(g) → SiH2I2*", "times": "4", "rev-vdW-DF2": [-0.49, 0.0, 4.7, 4.6, 4.4], "r²SCAN+rVV10": [-0.49, 0.0, 4.7, 4.6, 4.4], "optB88-vdW": [-0.59, 0.0, 4.7, 4.6, 4.6], "RPBE": [0.23, 0.23, -2.1, -1.5, -1.0]}, {"step": "SiH2I2* → SiHI2* + H*", "times": "4", "note": "In DFT further bonds parted beyond its top.", "rev-vdW-DF2": [-1.32, 0.16, 10.9, 11.2, 11.3], "r²SCAN+rVV10": [-1.37, 0.19, 10.5, 10.8, 11.0], "optB88-vdW": [-1.08, 0.25, 9.9, 10.3, 10.6], "RPBE": [-0.43, 0.4, 8.4, 9.0, 9.5], "bonds_at_the_saddle": "Si–H 1.57 Å", "log10_prefactor": 12.5}, {"step": "SiHI2* → SiHI* + I*", "times": "4", "rev-vdW-DF2": [-0.5, 0.09, 11.4, 11.6, 11.7], "r²SCAN+rVV10": [-0.71, 0.06, 11.8, 11.9, 11.9], "optB88-vdW": [-0.54, 0.02, 12.2, 12.2, 12.3], "RPBE": [-0.98, 0.02, 12.2, 12.2, 12.2], "bonds_at_the_saddle": "Si–I 3.54 Å", "log10_prefactor": 12.4}, {"step": "SiHI* → SiI* + H*", "times": "4", "rev-vdW-DF2": [-0.48, 0.24, 11.2, 11.5, 11.8], "r²SCAN+rVV10": [-0.5, 0.36, 9.9, 10.5, 10.9], "optB88-vdW": [-0.37, 0.36, 9.9, 10.5, 10.9], "RPBE": [-0.46, 0.29, 10.7, 11.2, 11.5], "bonds_at_the_saddle": "Si–H 2.15 Å", "log10_prefactor": 13.7}, {"step": "SiI* → Si* + I*", "times": "2", "rev-vdW-DF2": [-0.3, 0.41, 8.1, 8.8, 9.4], "r²SCAN+rVV10": [-0.35, 0.48, 7.4, 8.2, 8.9], "optB88-vdW": [-0.33, 0.43, 7.8, 8.6, 9.2], "RPBE": [-0.04, 0.48, 7.3, 8.2, 8.8], "bonds_at_the_saddle": "Si–I 3.19 Å", "log10_prefactor": 12.4}, {"step": "SiI* + I* → SiI2*", "times": "2", "rev-vdW-DF2": [0.86, 0.86, 3.2, 4.8, 6.0], "r²SCAN+rVV10": [1.04, 1.04, 1.3, 3.2, 4.6], "optB88-vdW": [0.79, 0.79, 4.0, 5.5, 6.5], "RPBE": [0.97, 0.98, 2.0, 3.8, 5.1], "bonds_at_the_saddle": "Si–I 3.16 Å", "log10_prefactor": 12.4}, {"step": "SiI2* → SiI2(g)", "times": "2", "rev-vdW-DF2": [2.36, 2.36, -7.1, -2.9, 0.0], "r²SCAN+rVV10": [2.58, 2.58, -9.4, -4.8, -1.6], "optB88-vdW": [2.27, 2.27, -6.1, -2.1, 0.7], "RPBE": [1.3, 1.3, 4.2, 6.5, 8.0], "log10_prefactor": 17.9}, {"step": "Br* + H* → HBr*", "times": "4", "rev-vdW-DF2": [1.75, 1.78, -5.2, -2.0, 0.3], "r²SCAN+rVV10": [1.96, 1.97, -7.3, -3.7, -1.2], "optB88-vdW": [1.71, 1.75, -4.9, -1.7, 0.5], "RPBE": [1.42, 1.51, -2.3, 0.4, 2.3], "bonds_at_the_saddle": "Br–H 1.61 Å", "log10_prefactor": 13.7}, {"step": "HBr* → HBr(g)", "times": "4", "rev-vdW-DF2": [0.27, 0.27, 11.9, 12.3, 12.6], "r²SCAN+rVV10": [0.27, 0.27, 11.9, 12.3, 12.6], "optB88-vdW": [0.3, 0.3, 11.6, 12.0, 12.3], "RPBE": [-0.01, 0.0, 13.0, 13.1, 13.1], "log10_prefactor": 14.7}, {"step": "H* + I* → HI*", "times": "4", "rev-vdW-DF2": [1.84, 1.86, -5.7, -2.2, 0.2], "r²SCAN+rVV10": [2.05, 2.08, -8.0, -4.1, -1.4], "optB88-vdW": [1.78, 1.8, -5.0, -1.7, 0.7], "RPBE": [1.52, 1.54, -2.2, 0.7, 2.7], "bonds_at_the_saddle": "I–H 1.65 Å", "log10_prefactor": 14.2}, {"step": "HI* → HI(g)", "times": "4", "rev-vdW-DF2": [0.26, 0.26, 11.8, 12.1, 12.3], "r²SCAN+rVV10": [0.26, 0.26, 11.9, 12.2, 12.4], "optB88-vdW": [0.3, 0.3, 11.3, 11.7, 12.0], "RPBE": [-0.07, 0.0, 13.0, 13.1, 13.1], "log10_prefactor": 14.4}]}]}, "competing_reactions": {"fastest_steps_of_each_reactant_and_ligand": {"TiBr4*": [{"step": "TiBr4* → TiBr4(g)", "rev-vdW-DF2": [0.54, 0.54, 11.5, 12.3, 12.8], "r²SCAN+rVV10": [0.53, 0.53, 11.5, 12.3, 12.8], "optB88-vdW": [0.66, 0.66, 10.1, 11.2, 11.9], "RPBE": [-0.25, 0.0, 13.0, 13.1, 13.1], "log10_prefactor": 17.0}, {"step": "TiBr4* → TiBr3* + Br*", "values": "as above"}, {"step": "TiBr4* + Si* → TiBr3* + SiBr*", "note": "Its top isn't a converged saddle, but is held where a learned potential's was.", "rev-vdW-DF2": [-1.34, 0.16, 10.3, 10.6, 10.8], "r²SCAN+rVV10": [-1.47, 0.2, 9.9, 10.3, 10.5], "optB88-vdW": [-1.14, 0.27, 9.2, 9.7, 10.0], "RPBE": [-0.56, 0.27, 9.1, 9.7, 10.0], "log10_prefactor": 12.1}], "SiH2I2*": [{"step": "SiH2I2* → SiH2I2(g)", "rev-vdW-DF2": [0.49, 0.49, 12.2, 12.9, 13.1], "r²SCAN+rVV10": [0.49, 0.49, 12.2, 12.9, 13.1], "optB88-vdW": [0.59, 0.59, 11.1, 12.0, 12.6], "RPBE": [-0.23, 0.0, 13.0, 13.1, 13.1], "log10_prefactor": 17.2}, {"step": "SiH2I2* → SiH2I* + I*", "note": "In DFT further bonds parted beyond its top.", "rev-vdW-DF2": [-1.62, 0.03, 12.1, 12.1, 12.1], "r²SCAN+rVV10": [-1.76, 0.05, 11.9, 11.9, 11.9], "optB88-vdW": [-1.47, 0.11, 11.2, 11.4, 11.5], "RPBE": [-1.18, 0.28, 9.5, 9.9, 10.3], "bonds_at_the_saddle": "I–Si 2.48 Å", "log10_prefactor": 12.4}, {"step": "SiH2I2* → SiHI2* + H*", "values": "as above"}]}, "the_precursor_alone": {"about": "One dose and purge of the precursor on the clean face at 400 °C, in rev-vdW-DF2's simulation.", "gases_given_off_less_taken_up_per_nm2": {"TiBr4(g)": -1.8, "TiBr3(g)": 1.2, "SiBr2(g)": 0.012}, "left_on_each_nm2": {"Si*": 3.8, "Br*": 3.5, "TiBr*": 0.15}, "one_of_its_routes": "TiBr4(g) → TiBr3(g) + Br*", "steps": [{"step": "TiBr4(g) → TiBr4*", "values": "as above"}, {"step": "TiBr4* → TiBr3* + Br*", "values": "as above"}, {"step": "TiBr3* → TiBr3(g)", "rev-vdW-DF2": [2.66, 2.66, -8.8, -4.1, -0.8], "r²SCAN+rVV10": [2.61, 2.61, -8.3, -3.6, -0.4], "optB88-vdW": [2.64, 2.64, -8.6, -3.9, -0.7], "RPBE": [1.04, 1.04, 8.5, 10.2, 11.4], "log10_prefactor": 19.3}]}, "by_thermodynamics": {"about": "Each reactant's most favourable overall reaction by itself or with the film, whatever its rate, among the calculated solids and this network's gases, by rev-vdW-DF2's free energy at 300 °C.", "TiBr4": "none", "SiH2I2": {"reaction": "1/2 TiSi2(s) + SiH2I2(g) → 2 Si(s) + 1/2 TiI4(g) + H2(g)", "electronic energy, and free energy at 200, 300 and 400 °C with each gas at 1 bar, in eV": {"rev-vdW-DF2": [-0.34, -0.53, -0.57, -0.6], "r²SCAN+rVV10": [-0.32, -0.51, -0.55, -0.59], "optB88-vdW": [-0.55, -0.74, -0.78, -0.82], "RPBE": [-0.18, -0.37, -0.41, -0.44]}, "agreement": "The functionals agree on the sign at 300 °C, where they differ by up to 0.37 eV, or 64% of its mean size."}}, "decomposition_in_the_gas": {"method": "Single points in Gaussian bases in our DFT code, on PBE0-D3(BJ) structures, for the single steps that a search with the learned potential OrbMol-v2 found likeliest. Saddles have transition-state theory's rates, and bonds that break without one a ceiling, from rejoining at every collision. The rates are for 10 Pa of the vapour in 100 Pa of N2, and are forward ones alone, so less is lost where the products rejoin. Surfaces, chains and routes of several steps aren't counted, and can be far faster. Against 5 measured rates of silanes' and aluminium alkyls' eliminations at high pressure, the rates were off by a mean factor of 18.1 in ωB97M-V, 19.8 in PBE0-D3(BJ) and 86.0 in r²SCAN-D4. As free-energy barriers, in ωB97M-V, 8 differences between them of over 0.2 eV (0.68 on average) were 29% off, and 100% had the right sign. So ωB97M-V missed our pass mark (tenfold, with differences under 50% off and 85% right in sign). No transition metal's rate was checked, nor the slowing at low pressure. These rates aren't in the simulation.", "TiBr4": {"fastest_at_400_°C": "TiBr4 → TiBr3 + Br", "doubts": ["Some of these results are doubtful; see the notes after them."], "log10 of a ceiling on the calculated channels' forward rate per second at 200, 300 and 400 °C": {"ωB97M-V": [-13.8, -9.1, -5.9], "PBE0-D3(BJ)": [-16.9, -11.6, -7.9], "r²SCAN-D4": [-20.5, -14.4, -10.3], "ωB97M(2)": [-18.9, -13.2, -9.3], "CCSD(T)": [-18.2, -12.6, -8.8]}, "notes_on_the_results": {"doubts": ["ωB97M-V's energy of TiBr4 → TiBr3 + Br is 44 kJ/mol below CCSD(T)'s 334 (both electronic), so the main value is unsure."]}}, "SiH2I2": {"fastest_at_400_°C": "SiH2I2 → SiHI + HI", "log10 of the calculated channels' forward rate per second at 200, 300 and 400 °C": {"ωB97M-V": [-13.2, -8.7, -5.7], "PBE0-D3(BJ)": [-14.2, -9.5, -6.2], "r²SCAN-D4": [-14.1, -9.3, -6.1], "ωB97M(2)": [-13.8, -9.3, -6.1], "CCSD(T)": [-13.5, -9.0, -5.8]}}}}, "simulated_growth": {"about": "Simulated every 25 °C. Growth is the metal's atoms a nm² in the last cycle, and counts from 0.15. It's unlimited, as in chemical vapour deposition, if it's over 30 or if a dose of the precursor by itself still deposits over a quarter as much after 200 to 1,900 s of it, on the shared steps, which lack any traps or routes that this cycle's add. That deposit may then still be changing, by tenfold or more. What one reactant deposits otherwise is named at about that share, and etching is a net loss of the metal. Such rates assume an endless supply of gas. Self-limited growth needn't be saturated, since the cycle may clear the residues that stop a reactant by itself. A window is where growth is self-limited, the metal's share of the deposit is within 9 at.% of the film's, the precursor doesn't go on depositing with its residues, and no foreign solid is named. One is named only if it's favoured at the end of every dose (in unlimited growth, of the precursor's), among the elements and the incomplete set of compounds, nearly all binary, that were calculated. The face also has to hold over one atom a nm² of each of its foreign elements, even if only in whole ligands, so a solid may be favoured within a window too. Of several, the one that gains most for each of its atoms is named, though another may be more stable. All four functionals put every checked deposition from a halide, a carbonyl or RuO4 too far uphill, by about half of its enthalpy's mean size, so a lack of growth, or etching, may be false even where they agree.", "rev-vdW-DF2": {"outcomes": {"50 to 425 °C": "no growth of TiSi2", "450 to 575 °C": "etching", "600 to 650 °C": "etching; a dose converts or removes nearly all of the main solid within reach, so the amounts may depend on that assumed depth"}, "°C": [100, 150, 200, 250, 300, 350, 400], "Ti in a cycle": [0, 0, 0, 0, 0, -0.0054, -0.033], "Si in a cycle": [0, 0, 0, 0, 0, -0.011, -0.066], "Ti from the precursor alone": [0.011, 0, 0, 0, -0.0072, -0.012, "etches all within reach"], "at_400_°C_where_the_cycles_give_no_growth": {"left_on_each_nm2": {"Si*": 12, "Br*": 3.7, "SiI*": 0.19, "I*": 0.11}}}, "r²SCAN+rVV10": {"outcomes": {"50 to 375 °C": "no growth of TiSi2", "400 to 650 °C": "etching"}, "°C": [100, 150, 200, 250, 300, 350, 400], "Ti in a cycle": [0, 0, 0, 0, -0.013, -0.069, -0.21], "Si in a cycle": [0, 0, 0, 0, -0.025, -0.14, -0.42], "Ti from the precursor alone": [0, 0.012, 0, -0.019, -0.022, "etches all within reach", "etches all within reach"], "still_changing_in_the_last_cycle": "75 °C", "at_375_°C_where_the_cycles_give_no_growth": {"left_on_each_nm2": {"Si*": 9.0, "Br*": 5.0, "SiBr*": 1.7, "SiI*": 0.52}}}, "optB88-vdW": {"outcomes": {"50 to 375 °C": "no growth of TiSi2", "400 to 500 °C": "etching", "525 to 650 °C": "etching; a dose converts or removes nearly all of the main solid within reach, so the amounts may depend on that assumed depth"}, "°C": [100, 150, 200, 250, 300, 350, 400], "Ti in a cycle": [0, 0, 0, 0, 0, -0.021, -0.15], "Si in a cycle": [0, 0, 0, 0, 0, -0.043, -0.31], "Ti from the precursor alone": [0, 0, 0, 0, -0.012, "etches all within reach", "etches all within reach"], "at_375_°C_where_the_cycles_give_no_growth": {"left_on_each_nm2": {"Si*": 12, "Br*": 3.3}}}, "RPBE": {"outcomes": {"50 to 650 °C": "no growth of TiSi2"}, "°C": [100, 150, 200, 250, 300, 350, 400], "Ti in a cycle": [0, 0, 0, 0, 0, 0, 0], "Si in a cycle": [0, 0, 0, 0, 0, 0, 0], "Ti from the precursor alone": [0, 0, 0, 0, 0, 0, 0], "at_400_°C_where_the_cycles_give_no_growth": {"left_on_each_nm2": {"Si*": 3.8}, "most_limiting_step": "SiBr* + Br* → SiBr2*, in the dose and purge of SiH2I2. Its barrier on the bare face is 1.14 eV. Made ten times faster both ways, it raises the growth a few cycles later from 2.6e-06 to 6.9e-05, the most of 19 tried that pile up no residue. Over the last 20 of 200 more cycles the mean growth is 4.4e-05 with that haste, and 2.5e-06 without."}}, "rev-vdW-DF2, if every adsorbate crowds every other": {"50 to 475 °C": "no growth of TiSi2", "500 to 550 °C": "etching", "575 to 600 °C": "no growth of TiSi2", "625 to 650 °C": "self-limited growth"}, "rev-vdW-DF2, if a metal atom can join or leave the film with one halogen, as at a kink": {"50 to 425 °C": "no growth of TiSi2", "450 to 575 °C": "etching", "600 to 650 °C": "etching; a dose converts or removes nearly all of the main solid within reach, so the amounts may depend on that assumed depth"}}, "one_simulated_cycle": {"about": "Cycle 6 of rev-vdW-DF2's simulation at 400 °C, on each nm². Only the largest amounts are given.", "doses": [{"dose": "TiBr4", "gases_given_off_less_taken_up": {"SiBr2(g)": 2.2, "TiBr4(g)": -1.5, "TiBr3(g)": 0.29, "TiI4(g)": 0.021, "SiI2(g)": 0.0052}, "left_after_its_purge": {"Si*": 7.7, "Br*": 4.1, "SiBr*": 0.28, "I*": 0.11, "SiI*": 0.087}, "change_in_solids": {"TiSi2(s)": 1.1}}, {"dose": "SiH2I2", "gases_given_off_less_taken_up": {"SiH2I2(g)": -2.6, "H2(g)": 2.6, "TiI4(g)": 1.2, "SiBr2(g)": 0.25, "SiI2(g)": 0.18, "HBr(g)": 0.012, "TiBr4(g)": 0.012}, "left_after_its_purge": {"Si*": 12, "Br*": 3.7, "SiI*": 0.19, "I*": 0.11, "SiBr*": 0.1}, "change_in_solids": {"TiSi2(s)": -1.2}}]}, "simulated_window_up_to_400_°C": {"rev-vdW-DF2": "none", "r²SCAN+rVV10": "none", "optB88-vdW": "none", "RPBE": "none", "agreement": "No functional has one.", "rev-vdW-DF2, if every adsorbate crowds every other": "none", "rev-vdW-DF2, if a metal atom can join or leave the film with one halogen, as at a kink": "none"}}